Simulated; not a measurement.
{"formula": "K2Sr(SO4)2", "space_group": "R-3m", "property": "band gap", "method": {"name": "HSE06, without phonons or spin–orbit coupling, but for the values that name the coupling", "program": "dft"}, "values": {"band_gap_eV": 7.92, "gap_type": "direct", "valence_top_at": "Γ", "conduction_bottom_at": "Γ", "least_direct_gap_eV": 7.92, "band_gap_with_spin_orbit_eV": 7.92}, "structure": {"cell": {"a": 5.453, "c": 20.852}, "sites": [["K", "6c", 0, 0, 0.2012], ["Sr", "3a", 0, 0, 0], ["S", "6c", 0, 0, 0.4018], ["O", "6c", 0, 0, 0.3309], ["O", "18h", 0.1483, 0.8517, 0.5744]], "relaxed_in": "r²SCAN", "starting_structure": "a calculated one, made by putting other elements into a structure from the Materials Project or the Crystallography Open Database and relaxing it with the learned potential PET-OMat"}, "ground_state": {"method": "r²SCAN", "program": "dft", "energy_above_hull_meV_per_atom": 0, "band_gap_eV": 6.83, "magnetic_order": "none"}, "notes_on_the_results": {"notes": ["Spin–orbit coupling doesn't change the gap in r²SCAN on this structure, and so is taken not to change HSE06's."], "on_the_method": {"known_error": "In our tests on 19 crystals other than halides to which it gave over 6 eV, HSE06 missed the measured gap, mostly an edge of absorption, by 0.65 eV on average, and was usually too narrow."}}, "run_times": {"this_property": ["HSE06 single point with band energies (13 atoms, 36 k-points, bands at 2 k-points): 15 s on 16 vCPUs (AMD EPYC).", "r²SCAN+SOC single point with band energies (13 atoms, 108 k-points, with a search for the band edges over many further k-points): 10 s on 16 vCPUs (AMD EPYC).", "Together these used 6.7 vCPU-minutes.", "Of these, the runs added for a study of the band edges with spin–orbit coupling (methods run: r²SCAN+SOC) used 2.7 vCPU-minutes.", "A calculation may also rest on runs that weren't added for it."]}}